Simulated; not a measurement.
{"formula": "Mg2TiO4", "space_group": "Pbam", "property": "effective masses", "method": {"name": "r²SCAN without spin–orbit coupling or phonons, as the bare bands' conductivity masses, averaged over each edge's carriers at 300 K", "program": "The DFT code and BoltzTraP2 26.3.1", "known_error": "In our tests against HSE06 with spin–orbit coupling, r²SCAN's mean masses were 8% off for the electrons of 12 semiconductors and 13% off for the holes of nine, which were mostly too light."}, "notes": ["A carrier's mass is the harmonic mean over directions.", "The distance to the next band is the least at one k-point, among the states within 0.1 eV of the edge.", "Values are capped at 50 mₑ. A heavier mass is only rough, and the interpolation's noise can make it far too light.", "The remaining notes are on the crystal's structure and ground state.", "In a wide-gap oxide of Ti, V, Nb, Ta, Mo or W, the gap in r²SCAN is typically 0 to 15% below the measured edge of absorption, by our tests."], "caution": "The crystal's structure or ground state is in some doubt; see the notes after the results.", "structure": {"cell": {"a": 5.089, "b": 9.532, "c": 2.941}, "sites": [["Mg", "4g", 0.0209, 0.2903, 0], ["Ti", "2b", 0, 0, 0.5], ["O", "4g", 0.2095, 0.0786, 0], ["O", "4h", 0.206, 0.8245, 0.5]], "relaxed_in": "r²SCAN", "starting_structure": "a calculated one from the Alexandria database"}, "values": {"electron_mass_mₑ": 2.3, "electron_masses_by_direction_mₑ": {"along c": 0.8, "along b": 30, "along a": "over 50"}, "electron_density_of_states_mass_mₑ": 8.8, "effective_density_of_conduction_states_at_300_K_per_cm3": 6.5e+20, "conduction_bottom_at": "Γ", "distance_to_the_next_conduction_band_eV": 0.0, "hole_mass_mₑ": 1.1, "hole_masses_by_direction_mₑ": {"along b": 0.58, "along c": 1.9, "along a": 2.1}, "hole_density_of_states_mass_mₑ": 1.2, "effective_density_of_valence_states_at_300_K_per_cm3": 3.4e+19, "valence_top_at": "Γ", "distance_to_the_next_valence_band_eV": 0.17}, "ground_state": {"method": "r²SCAN", "program": "dft", "energy_above_hull_meV_per_atom": 67, "magnetic_order": "none"}, "notes_on_the_results": {"notes": ["Electrons, whose edge lies at Γ: 0.80 mₑ along c, 29.7 along b and 74 along a, with a harmonic mean of 2.30. Their density-of-states mass, with all bands and valleys, is 8.79 mₑ. At the edge's own wavevector, the next band lies 0.06 eV higher. Among the states within 0.1 eV of the edge, that vertical distance falls to zero.", "The remaining notes are on the crystal's structure and ground state.", "Another structure of this formula, one from the Materials Project in space group P4_122, lies 62 meV per atom below the crystal."]}, "run_times": {"this_property": ["r²SCAN single point with band energies, 2 runs (14 atoms, 64 k-points): 10 s (bands at 78 k-points) and 11 s (bands at 25 k-points) on 4 vCPUs (AMD EPYC).", "r²SCAN single point with band energies, 4 runs (14 atoms, 64 k-points): from 7 s (bands at 249 k-points) to 9 s (bands at 320 k-points) on 16 vCPUs (AMD EPYC), summing to 32 s.", "BoltzTraP2, band interpolation and Boltzmann transport (14 atoms, 5 bands, 504 irreducible k-points): 26 s on 4 vCPUs (Intel Xeon).", "Together these used 12 vCPU-minutes."]}}